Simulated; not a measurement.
{"formula": "Mg5Ga5Sn", "space_group": "P-6m2", "property": "Mössbauer parameters", "of": {"nucleus": "119Sn"}, "method": {"name": "r²SCAN", "program": "dft", "known_error": "In our tests its isomer shifts missed 27 measured ones by 0.12 mm/s on average, and its splittings were typically a quarter off, and too large for tin(II)."}, "notes": ["The parameters are for atoms at rest. Velocities are for the γ ray of 23.87 keV. The splitting has the sign of eQVzz, for the excited level's tabulated quadrupole moment Q of −132 mb (Stone, IAEA, INDC(NDS)-0833, 2021).", "The isomer shift is against CaSnO₃ or SnO₂, from the density at the nucleus by a straight line that is fitted to the measured shifts of 27 sites. How well it ranks similar crystals hasn't been tested.", "Spin–orbit coupling is left out, which can move the gradients at and beside Sn. In our tests it moved some heavy elements' by next to nothing, and Bi's in Bi₂Se₃ by over half."], "structure": {"cell": {"a": 5.163, "c": 9.644}, "sites": [["Mg", "1a", 0, 0, 0], ["Mg", "2h", "1/3", "2/3", 0.3256], ["Mg", "2i", "2/3", "1/3", 0.1715], ["Ga", "2g", 0, 0, 0.2743], ["Ga", "3k", 0.829, 0.171, 0.5], ["Sn", "1c", "1/3", "2/3", 0]], "relaxed_in": "r²SCAN", "starting_structure": "a guess, made by putting other elements into another crystal's structure, and relaxing or resizing it with learned potentials"}, "values": {"sites": {"Sn": {"isomer_shift_mm_per_s": 2.28, "quadrupole_splitting_mm_per_s": -0.16, "Vzz_1e21_V_per_m2": 1.95, "asymmetry": 0, "Vzz_axis": "along c (towards a neighbouring Mg)"}}}, "ground_state": {"method": "r²SCAN", "program": "dft", "energy_above_hull_meV_per_atom": 136, "magnetic_order": "none"}, "notes_on_the_results": {"notes": ["By Löwdin's projections, Sn's valence shell holds 1.80 s and 3.84 p electrons, of which the p orbital along the axis of Vzz holds 1.21 electrons, and the two across it 1.31 each on average. These counts move charge from anions to cations, so they compare only between sites with like neighbours, and to about 0.03 electron. In our tests an imbalance of under 0.2 electron followed the gradient poorly. In a few test crystals an s electron was worth about +3.6 mm/s of shift, and a p electron −0.4."]}, "run_times": {"this_property": ["r²SCAN single point with electric field gradients (11 atoms, 1,029 k-points): 10 s on 16 vCPUs (AMD EPYC).", "r²SCAN single point with electric field gradients (11 atoms, 500 k-points): 31 s on 4 vCPUs (Intel Xeon).", "r²SCAN single point (11 atoms, 600 k-points): 69 s on 4 vCPUs (Intel Xeon).", "Together these used 9.3 vCPU-minutes."]}}